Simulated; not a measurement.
{"formula": "La3IrSn3", "space_group": "C2/m", "property": "band gap", "method": {"name": "HSE06, without phonons or spin–orbit coupling", "program": "dft", "known_error": "In our tests HSE06 closed several narrow gaps, of up to 0.3 eV, and an optical one of 0.75 eV. A zero can also be false where the real crystal has a lower symmetry."}, "notes": ["The remaining notes are on the crystal's structure and ground state.", "r²SCAN can give a metal moments that are too large, or that the real one lacks, and can choose the wrong order."], "caution": "The crystal's structure or ground state is in some doubt; see the notes after the results.", "values": {"band_gap_eV": 0.0}, "structure": {"cell": {"a": 11.689, "b": 4.666, "c": 15.626, "beta": 109.56}, "sites": [["La", "4i", 0.0203, 0, 0.3843], ["La", "4i", 0.1025, 0, 0.9223], ["La", "4i", 0.2447, 0, 0.2447], ["Ir", "4i", 0.2482, 0, 0.617], ["Sn", "4i", 0.3403, 0, 0.4676], ["Sn", "4i", 0.3839, 0, 0.9224], ["Sn", "4i", 0.4641, 0, 0.7608]], "relaxed_in": "r²SCAN", "starting_structure": "a guess, made by putting other elements into a known structure and scaling its cell"}, "ground_state": {"method": "r²SCAN", "program": "dft", "energy_above_hull_meV_per_atom": 27, "band_gap_eV": 0.0, "band_gap_with_spin_orbit_eV": 0.0, "magnetic_order": "antiferromagnetic", "kind_of_order_is_decided_in_this_method": false}, "notes_on_the_results": {"notes": ["The remaining notes are on the crystal's structure and ground state.", "The magnetic order is undecided, since the lowest states are too close to rank with confidence."]}, "run_times": {"this_property": ["HSE06 single point with band energies (28 atoms, 15 k-points, bands at 11 k-points, spin-polarised): 2.8 min on 32 vCPUs (Intel Xeon)."]}}